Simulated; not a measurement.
{"formula": "MnCoB", "space_group": "Pmma", "property": "magnetic moments under pressure", "method": {"name": "r²SCAN, from cells of slightly less and more volume with the shape and atoms relaxed, at 0 K", "program": "dft", "known_error": "In our tests of r²SCAN on three strongly magnetic metals, the net moment's fall with pressure was within 12% of the measured one in two of them, but three times too small in YFe₂, and in 29 crystals whose d ln m/d ln V was 1 or more, another meta-GGA found no magnetic order in half, and typically differed by a factor of two in the rest."}, "notes": ["r²SCAN can give V, Cr or Mn moments that are too large, or that the real metal lacks, and may then make it far too soft. In one test, on ten metals in which a third or more of the atoms were of those elements and had at least 1 μB, three bulk moduli were 24 to 43% below the measured ones, and the rest within 18%.", "The remaining notes are on the crystal's structure and ground state.", "r²SCAN can give a metal moments that are too large, or that the real one lacks, and can choose the wrong order."], "values": {"log_moment_slope_with_log_volume": 0.7, "hydrostatic_bulk_modulus_GPa": 233}, "structure": {"cell": {"a": 9.985, "b": 2.904, "c": 5.754}, "sites": [["Mn", "2e", 0.25, 0, 0.1522], ["Mn", "4i", 0.047, 0, 0.7706], ["Co", "2f", 0.25, 0.5, 0.8062], ["Co", "4j", 0.1226, 0.5, 0.4281], ["B", "2e", 0.25, 0, 0.5525], ["B", "4j", 0.0865, 0.5, 0.0546]], "relaxed_in": "r²SCAN", "starting_structure": "a calculated one from the Alexandria database"}, "ground_state": {"method": "r²SCAN", "program": "dft", "energy_above_hull_meV_per_atom": 0, "magnetic_order": "ferromagnetic"}, "notes_on_the_results": {"notes": ["With 2% less and more volume (steps of 0.02 in ln V), and the shape and atoms relaxed, in the same magnetic order, the pressure changes by +4.87 and −4.46 GPa, which is a bulk modulus of 233 GPa. Each 1% of volume changes a by 0.33%, b by 0.39% and c by 0.29%.", "The integral of the spin density's size, which is 1.56 μB per atom, changes by −1.40% when squeezed and by +1.40% when stretched, so d ln m/d ln V is 0.70. The net moment changes by −0.040 and +0.039 μB per formula unit."]}, "run_times": {"this_property": ["r²SCAN relaxation in a fixed cell, 6 runs (18 atoms, 546 k-points, spin-polarised): from 37 s (1 step) to 63 s (4 steps) on 16 vCPUs (AMD EPYC), summing to 4.9 min."]}}